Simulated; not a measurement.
{"formula": "Na3MoF6", "space_group": "P2_1/c", "property": "relaxed structure and formation energy", "method": {"name": "r²SCAN+U (U = 2.7 eV on Mo)", "program": "dft", "known_error": "On oxides and halides with a U in our tests, it missed measured formation enthalpies by 0.03 eV per atom and volumes by 1% on average. Its competing phases and elements may have used any of our builds. Put on one zero, their energies agreed within 0.13 meV per atom in nine of ten, but about one magnetic run in fifty ended in another state."}, "notes": ["The hull is built from a list of measured and predicted phases of these elements, in the same method. Most of those were relaxed by a learned potential and then loosely by DFT, which in a few left the potential's cell as it was.", "The energies of the metals with a U, and of O₂, F₂ and Cl₂, each have a shift that is fitted to measured formation enthalpies.", "In our tests on fluorides of Cr and Co, the method favoured the metal's higher valence by about 0.2 eV per metal atom, which bears on the energy above the hull.", "A label such as Na1 counts that element's sites, in the structure's order.", "The formation energy is relative to bcc Na, Mo's fitted energy and F₂'s fitted energy.", "The gap in r²SCAN+U may be too narrow, but a U on Mo or W can also open a gap in a crystal that is really a metal.", "r²SCAN+U can choose the wrong magnetic order, or give one to a crystal that really has none."], "caution": "Some of these results are doubtful; see the notes after them.", "values": {"formation_energy_eV_per_atom": -2.955, "energy_above_hull_meV_per_atom": 0, "band_gap_eV": 4.38, "gap_is_direct": false, "least_direct_gap_eV": 4.41, "density_g_per_cm3": 3.53, "volume_Å3_per_atom": 13.12, "magnetic_order": "ferromagnetic", "kind_of_order_is_decided_in_this_method": false, "net_moment_μB_per_formula_unit": 3.0, "dimensions_of_bonding": 3, "is_polar": false, "nearest_neighbours_Å": {"Mo–F": 2.06, "Na–F": 2.2}, "neighbours": {"Na1": "6 F (2 at 2.20, 2 at 2.27 and 2 at 2.32 Å) [NaF₆ octahedron, angles 83 to 97°]", "Na2": "8 F (7 at 2.28 to 2.75 and 1 at 3.12 Å) [1 more F at 3.51 Å]", "Mo": "6 F (2 at 2.06 and 4 at 2.07 Å) [MoF₆ octahedron, angles 87 to 93°]", "F1": "1 Mo at 2.06 Å and 4 Na (2 at 2.20 to 2.28 and 2 at 2.71 to 2.75 Å)", "F2": "1 Mo at 2.07 Å and 4 Na (3 at 2.27 to 2.53 and 1 at 3.12 Å)", "F3": "1 Mo at 2.07 Å and 3 Na (1 at 2.29, 1 at 2.31 and 1 at 2.32 Å)"}, "shortest_distances_of_other_pairs_Å": {"Na–Na": 3.21, "Na–Mo": 3.32}, "lowest_mixture_of_other_formulas": [{"formula": "Na2MoF5", "space_group": "C2/c", "share_of_atoms": 0.8, "formation_energy_eV_per_atom": -2.919, "structure_is_from": "Alexandria"}, {"formula": "NaF", "space_group": "Fm-3m", "share_of_atoms": 0.2, "formation_energy_eV_per_atom": -2.962, "structure_is_from": "the Materials Project"}], "energy_above_that_mixture_meV_per_atom": -27}, "structure": {"cell": {"a": 5.575, "b": 5.822, "c": 9.706, "beta": 123.6}, "sites": [["Na", "2a", 0, 0, 0], ["Na", "4e", 0.2198, 0.061, 0.7396], ["Mo", "2d", 0.5, 0, 0.5], ["F", "4e", 0.1386, 0.1807, 0.4422], ["F", "4e", 0.2421, 0.7101, 0.4181], ["F", "4e", 0.3978, 0.0721, 0.2645]], "relaxed_in": "r²SCAN+U (U = 2.7 eV on Mo)", "before_relaxation": {"source": "a calculated one from the Alexandria database", "space_group": "P2_1/c", "cell": {"a": 5.711, "b": 5.916, "c": 9.989, "beta": 123.61}, "sites": [["Na", "2a", 0, 0, 0], ["Na", "4e", 0.2221, 0.0548, 0.7385], ["Mo", "2d", 0.5, 0, 0.5], ["F", "4e", 0.1402, 0.1801, 0.4437], ["F", "4e", 0.2423, 0.7103, 0.4172], ["F", "4e", 0.3974, 0.0743, 0.2669]]}}, "notes_on_the_results": {"notes": ["DFT reaches this structure both by itself and after a learned potential has taken the relaxation's first steps. No distortion of lower symmetry was looked for, except any that an order of spins or orbitals brings, so the crystal may be unstable against one.", "The lowest orders that were compared lie within 1 meV per magnetic atom of each other, so in this method the crystal would order only below about 10 K, if at all, unless other pairs of spins couple more strongly.", "Through its 6 F, Na1 shares faces with 2 Na, edges with 4 Na, and corners with 2 Na (Na–F–Na 116°) and 6 Mo. Through its 8 F, Na2 shares faces with 1 Na and 1 Mo, edges with 6 Na and 2 Mo, and corners with 7 Na and 1 Mo. Through its 6 F, Mo shares faces with 2 Na, edges with 4 Na, and corners with 8 Na.", "Learned potentials relaxed some other structures of this formula and put them higher, and DFT didn't calculate them, so one may still be lower.", "The magnetic order is undecided, since the lowest states are too close to rank with confidence.", "The gap depends on the order: in r²SCAN+U and on the same k-points, another state, with opposed spins and no net moment, has a gap that is 0.15 eV wider.", "Occupations of the d shells' natural orbitals, out of 1 for each spin, with U = 2.7 eV on Mo: Mo, majority 0.99 × 3, 0.23 × 2 and minority 0.20 × 2, 0.10, 0.09 × 2.", "The band gap is indirect, from the zone-boundary point k = (0.5, 0, 0) to Γ. Both edges of the gap belong to the majority spin. The least direct gap within one spin lies at Γ. Here k is in the reciprocal axes of the conventional cell."]}, "run_times": {"relaxation_and_ground_state": ["The learned potential PET-MAD, first guess at the structure, which DFT may not use (20 atoms): 15 s on 4 vCPUs (AMD EPYC).", "r²SCAN+U single point, 6 runs (20 atoms): from 10 s (36 k-points, light settings) to 45 s (36 k-points, spin-polarised) on 4 vCPUs, summing to 1.8 min.", "r²SCAN+U single point, 11 runs (spin-polarised): from 7 s (20 atoms, 36 k-points, light settings) to 31 s (40 atoms, 80 k-points) on 16 vCPUs (AMD EPYC), summing to 2.7 min.", "r²SCAN+U relaxation, 2 runs (20 atoms, spin-polarised): 8 s (24 k-points, 5 steps) and 13 s (36 k-points, 6 steps) on 16 vCPUs (AMD EPYC).", "r²SCAN+U single point with band energies, 2 runs (20 atoms, 160 k-points, spin-polarised): 16 s (bands at 30 k-points) and 25 s (bands at 96 k-points) on 16 vCPUs (AMD EPYC).", "Together these used 68 vCPU-minutes."]}}